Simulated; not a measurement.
{"formula": "Sc7Au3N2", "space_group": "Cmmm", "property": "optical response and colour of a metal", "method": {"name": "r²SCAN", "program": "dft", "known_error": "In our tests on 21 metals, its reflectance near 633 nm missed the measured one by 4 percentage points in the median, but by 19 to 28 in copper, TiN and AuAl₂, and in an earlier test by 38 in VN."}, "notes": ["The spectrum is that of independent particles, without local fields or spin–orbit coupling. The free electrons' damping isn't calculated, but taken as 0.1 eV. The transitions between bands are smeared by 0.1 eV, and their lifetimes, which would smooth peaks and dips, are left out.", "A reflectance is a flat surface's at normal incidence, and the colour is that of its mirror reflection in daylight. They and ε are means over polarisations. The film is free-standing and has that mean ε, and the sunlight is AM1.5G. The sphere is far smaller than the wavelength, and a value for a range is a mean over photon energy. The dip is the lowest clear local minimum from 390 to 750 nm, and its place is only rough.", "r²SCAN puts the filled d bands of Au too high, so any transitions from them begin too low, in a true metal by some tenths of an eV.", "The lowest plasmon is taken as the first energy at which ε₁ rises through zero with an ε₂ under 2, or under 5 if that zero is sharp. The strongest peak of energy loss can lie far higher. Over 8 eV ε₁ often grazes zero, so the plasmon can be many eV wide, and another zero could have counted. Its energy hasn't been tested against measurement."], "structure": {"cell": {"a": 4.425, "b": 21.498, "c": 4.309}, "sites": [["Sc", "2a", 0, 0, 0], ["Sc", "4i", 0, 0.2047, 0], ["Sc", "4i", 0, 0.3988, 0], ["Sc", "4j", 0, 0.1027, 0.5], ["Au", "2c", 0.5, 0, 0.5], ["Au", "4j", 0, 0.3005, 0.5], ["N", "4i", 0, 0.1027, 0]], "relaxed_in": "r²SCAN", "starting_structure": "a calculated one, made by putting other elements into a structure from the Materials Project or the Crystallography Open Database and relaxing it with the learned potential PET-OMat"}, "values": {"unscreened_plasma_energy_of_free_electrons_eV": 2.37, "least_unscreened_plasma_energy_over_polarisations_eV": 1.58, "polarisation_of_plasmon_and_onset": "along c", "lowest_plasmon_eV": 12.68, "interband_onset_eV": null, "reflectance_percent": {"450 nm": 39, "550 nm": 45, "633 nm": 41, "650 nm": 41}, "permittivity_at_633_nm": {"ε1": 5.2, "ε2": 13}, "dip_in_reflectance": {"wavelength_nm": 400, "reflectance_percent": 32}, "interband_ε2": {"0.5 eV": 32, "0.75 eV": 23, "1 eV": 17, "1.25 eV": 22, "1.5 eV": 17, "2 eV": 13, "3 eV": 7.5, "5 eV": 8.9}, "colour_CIELAB": {"L*": 72, "a*": -5, "b*": 5, "C*": 7}, "sunlight_absorbed_by_an_opaque_piece_percent": 53, "daylight_through_a_10_nm_film_percent": 32, "width_of_hyperbolic_range_eV": 0.0, "absorption_of_a_small_sphere_in_water_um2_per_um3": {"400 to 700 nm": 19, "700 to 1350 nm": 7.1}, "mean_interband_ε2_from_800_to_2500_nm": 21}, "ground_state": {"method": "r²SCAN", "program": "dft", "energy_above_hull_meV_per_atom": 46, "magnetic_order": "none"}, "notes_on_the_results": {"notes": ["The free electrons' plasma energy is 2.37 eV (2.3 along a, 1.6 along b and 3.0 along c). The plasmon is given for light polarised along c, where the crystal conducts best. That polarisation's ε₁ first rises through zero at 1.22 eV, but with an ε₂ of 14 that is too damped to count as a plasmon. The lowest zero that is sharp, or has little loss, is the plasmon at 12.68 eV.", "Up to 8 eV, the mean ε₂ of the transitions between bands has local peaks of 9.5 at 3.5 eV and 10 at 5.6 eV. For light polarised along c, the ε₂ of the transitions between bands is already over 1 at 0.3 eV, the lowest energy that is looked at, so no onset is given. A clear window, in which it stays under 1 just above the plasmon, is looked for only where the plasmon lies under 5 eV.", "At 633 nm, depending on the polarisation, it reflects 44% along a, 42% along b and 37% along c, a contrast of 7 points.", "Between 0.5 and 5 eV, a small sphere of it in water absorbs with its most prominent peak at 2.83 eV, where its cross-section for each volume is 28 μm² per μm³ and ε is −0.33 + 7.4i for the polarisation that absorbs most. By 5 eV that cross-section has risen further, to 43. The sphere's plasmon needs ε₁ near −3.5 and a small ε₂.", "From 0.52 eV to 1.21 eV, ε₁ is negative for one polarisation and positive for another, and that is the widest of several such stretches. But to count as hyperbolic it has to be larger in size than ε₂ in both, and no such range is 0.05 eV wide. Within that stretch it comes nearest at 0.82 eV, where ε is 6.8 + 16i along a, 0.90 + 26i along b and −8.1 + 20i along c."]}, "run_times": {"this_property": ["r²SCAN single point with independent-particle optics (12 atoms, 280 k-points, 140-point k-mesh for the optics, 169 bands, k·p interpolation between the k-points): 2.1 min on 4 vCPUs (AMD EPYC)."]}}